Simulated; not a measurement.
{"formula": "Rb2LiBiF6", "space_group": "Fm-3m", "property": "refractive index and optical absorption", "method": {"name": "r²SCAN by independent particles, moved to HSE06's gap, without excitons, local fields, phonons or spin–orbit coupling", "program": "dft", "known_error": "In our tests on 54 crystals with direct gaps over 1.2 eV, it missed the refractive index measured below the gap by 3% on average, while Abbe numbers were about a quarter too high, and absorption near the edge was often only half the measured."}, "notes": ["The onsets share the error of HSE06's gap. In our tests on 56 compounds of Tl, Pb or Bi, HSE06 without spin–orbit coupling missed the measured gap by 0.5 eV on average, and was usually too wide.", "The remaining notes are on the crystal's structure and ground state.", "Without spin–orbit coupling, the gap in r²SCAN of a compound of Pb, Bi or Po can be far wider than the real one, as it is in PbTe and Bi₂Te₃.", "With spin–orbit coupling a gap in r²SCAN is usually too narrow, so it needn't be nearer the real one than the gap without."], "caution": "Some of these results are doubtful; see the notes after them.", "structure": {"cell": {"a": 8.665}, "sites": [["Rb", "8c", 0.25, 0.25, 0.25], ["Li", "4a", 0, 0, 0], ["Bi", "4b", 0.5, 0.5, 0.5], ["F", "24e", 0.2397, 0, 0]], "relaxed_in": "r²SCAN", "starting_structure": "a calculated one from the Materials Project"}, "values": {"refractive_index_at_long_wavelengths": 1.59, "electronic_permittivity": 2.51, "refractive_index_at_589_nm": 1.6, "abbe_number": 48, "onset_of_direct_absorption_at_1_per_μm_eV": 6.74, "onset_above_band_gap_eV": 0.34, "onset_of_direct_absorption_at_10_per_μm_eV": 6.75, "direct_absorption_at_589_nm_per_μm": 0, "efficiency_of_an_ideal_solar_cell_0.5_μm_thick_by_direct_absorption_percent": 0.0}, "ground_state": {"method": "r²SCAN", "program": "dft", "energy_above_hull_meV_per_atom": 39, "magnetic_order": "none"}, "notes_on_the_results": {"notes": ["Every transition is moved up by 0.89 eV, which makes the least direct gap 6.74 eV, as in HSE06. The band gap in HSE06 is 6.41 eV, and without phonons nothing is absorbed between the two.", "The transition across r²SCAN's least direct gap, at L, is allowed: its Kane energy 2|p|²/m is 1.64 eV, as a mean over polarisations.", "Up to 14 eV, the mean ε₂, smoothed by 0.1 eV, has peaks of 5.0 at 7.2 eV, 3.2 at 9.4 eV and 1.8 at 13.8 eV.", "Spin–orbit coupling, which is left out, narrows the least direct gap by 1.20 eV, and may move the onsets by as much."]}, "run_times": {"this_property": ["HSE06 single point with band energies, 2 runs (10 atoms, 3×3×3 k-mesh): 6 s (bands at 1 k-point) and 11 s (bands at 5 k-points) on 16 vCPUs (Intel Xeon).", "r²SCAN single point with independent-particle optics (10 atoms, 5×5×5 k-mesh, 76 bands, k·p interpolation between the k-points): 10 s on 4 vCPUs (Intel Xeon).", "r²SCAN single point with independent-particle optics (10 atoms, 5×5×5 k-mesh, 1 k-point for the optics, 23 empty bands): 10 s on 4 vCPUs (Intel Xeon).", "Together these used 5.9 vCPU-minutes."]}}